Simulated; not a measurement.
{"formula": "RbFe(CO3)2", "space_group": "R-3", "property": "refractive index and optical absorption", "method": {"name": "r²SCAN+U by independent particles, moved to HSE06's gap, without excitons, local fields, phonons or spin–orbit coupling", "program": "dft", "known_error": "We have no test on magnets, and in our tests on 54 other crystals with direct gaps over 1.2 eV, it missed the refractive index measured below the gap by 3% on average."}, "notes": ["In a magnet one shift for all transitions is crude, and those within an ion's own shell, which colour many such crystals, are missing.", "The onsets share the error of HSE06's gap. In our tests on 44 magnetic insulators of 3d metals, HSE06 missed the measured gap, mostly an edge of absorption, by 0.7 eV on average, and was usually too wide.", "The remaining notes are on the crystal's structure and ground state.", "A non-collinear magnetic order, of which none was calculated, may be lower.", "In our tests on oxides, the gap in r²SCAN with a U missed measured ones by 0.5 eV on average, and was about as often too wide as too narrow.", "r²SCAN+U can choose the wrong magnetic order, or give one to a crystal that really has none."], "caution": "Some of these results are doubtful; see the notes after them.", "values": {"refractive_index_at_long_wavelengths": 1.73, "electronic_permittivity": 2.99, "refractive_index_at_589_nm": 1.78, "refractive_index_at_589_nm_by_polarisation": {"across c": 1.86, "along c": 1.61}, "birefringence_at_long_wavelengths": 0.22, "birefringence_at_589_nm": 0.248, "abbe_number": 18, "onset_of_direct_absorption_at_1_per_μm_eV": 3.63, "onset_above_band_gap_eV": 0.1, "onset_of_direct_absorption_at_10_per_μm_eV": 3.75, "direct_absorption_at_589_nm_per_μm": 0, "efficiency_of_an_ideal_solar_cell_0.5_μm_thick_by_direct_absorption_percent": 0.7}, "structure": {"cell": {"a": 4.865, "c": 19.132}, "sites": [["Rb", "3a", 0, 0, 0], ["Fe", "3b", 0, 0, 0.5], ["C", "6c", 0, 0, 0.2254], ["O", "18f", 0.0452, 0.437, 0.8941]], "relaxed_in": "r²SCAN+U (U = 2.5 eV on Fe)", "starting_structure": "a calculated one, made by putting other elements into a structure from the Materials Project or the Crystallography Open Database and relaxing it with the learned potential PET-OMat"}, "ground_state": {"method": "r²SCAN+U", "program": "dft", "energy_above_hull_meV_per_atom": 0, "magnetic_order": "antiferromagnetic"}, "notes_on_the_results": {"notes": ["Every transition is moved up by 1.12 eV, which makes the least direct gap 3.63 eV, as in HSE06. The band gap in HSE06 is 3.54 eV, and without phonons nothing is absorbed between the two.", "The transition across r²SCAN+U's least direct gap is weak: its Kane energy 2|p|²/m is 0.09 eV, as a mean over polarisations (0.13 across c and 0.02 along c). No transition at that point up to 3.0 eV higher has a mean Kane energy of 1 eV.", "Some polarisation reaches 1 per μm at 3.63 eV, and at 3.72 eV all of them do, a spread of 0.09 eV.", "Up to 11 eV, the mean ε₂, smoothed by 0.1 eV, has peaks of 2.1 at 3.9 eV, 2.2 at 5.7 eV, 1.1 at 6.9 eV and 2.6 at 9.2 eV.", "The order of its spins splits polarisations that the given structure makes alike, so the spread of the onsets is unsure, and the birefringence may owe something to that order."]}, "run_times": {"this_property": ["HSE06 single point with band energies (20 atoms, 40 k-points, bands at 6 k-points, spin-polarised): 67 s on 16 vCPUs (Intel Xeon).", "r²SCAN+U single point with independent-particle optics (20 atoms, 196 k-points, 137 bands, k·p interpolation between the k-points, spin-polarised): 2.6 min on 16 vCPUs (Intel Xeon).", "r²SCAN+U single point with independent-particle optics (20 atoms, 196 k-points, 1 k-point for the optics, 41 empty bands, spin-polarised): 62 s on 16 vCPUs (Intel Xeon).", "Together these used 76 vCPU-minutes."]}}